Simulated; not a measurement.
{"formula": "Ba2SrRhO6", "space_group": "C2/m", "property": "electric field gradients and quadrupole couplings", "method": {"name": "r²SCAN", "program": "dft", "known_error": "In our tests on 74 crystals, none a known magnet or with a U, 83 quadrupole couplings lay typically 10% from the measured ones, but small ones can be far off, and in four salts with nearly degenerate d orbitals Fe's Mössbauer splittings were mostly 1.6 to 3 times too large."}, "notes": ["The gradients are for atoms at rest. Vzz is the tensor's principal value of largest size. A coupling is the size of eQVzz/h, for the isotope's tabulated quadrupole moment Q (Stone, IAEA, INDC(NDS)-0833, 2021). A site's number counts its element's sites in the structure's order.", "The gradients are those of the magnetic state, whose order, uneven filling of the orbitals or slight distortion can give a site a gradient or an asymmetry that the structure's symmetry forbids. Where it makes a site's atoms differ, the largest is given. An NQR line leaves out the hyperfine field of that order, which would split it.", "The remaining notes are on the crystal's structure and ground state.", "r²SCAN can choose the wrong magnetic order, or give one to a crystal that really has none."], "caution": "Some of these results are doubtful; see the notes after them.", "values": {"sites": {"Ba": {"Vzz_1e21_V_per_m2": -3.93, "asymmetry": 0.9, "isotope": "137Ba", "quadrupole_coupling_size_MHz": 22.4, "highest_NQR_line_MHz": 12.6}, "Sr": {"Vzz_1e21_V_per_m2": -2.01, "asymmetry": 0.57, "isotope": "87Sr", "quadrupole_coupling_size_MHz": 14.8, "highest_NQR_line_MHz": 2.4}, "Rh": {"Vzz_1e21_V_per_m2": -0.53, "asymmetry": 0.69}, "O1": {"Vzz_1e21_V_per_m2": 6.65, "asymmetry": 0.11, "Vzz_axis": "towards a neighbouring Rh", "isotope": "17O", "quadrupole_coupling_size_MHz": 4.12, "highest_NQR_line_MHz": 1.23}, "O2": {"Vzz_1e21_V_per_m2": 6.78, "asymmetry": 0.09, "Vzz_axis": "towards a neighbouring Rh", "isotope": "17O", "quadrupole_coupling_size_MHz": 4.2, "highest_NQR_line_MHz": 1.26}}}, "structure": {"cell": {"a": 10.387, "b": 5.984, "c": 6.109, "beta": 125.04}, "sites": [["Ba", "4i", 0.2468, 0, 0.7417], ["Sr", "2a", 0, 0, 0], ["Rh", "2d", 0, 0.5, 0.5], ["O", "4i", 0.2793, 0, 0.2175], ["O", "8j", 0.0343, 0.2732, 0.3149]], "relaxed_in": "r²SCAN", "starting_structure": "a calculated one from the Alexandria database"}, "ground_state": {"method": "r²SCAN", "program": "dft", "energy_above_hull_meV_per_atom": 0, "magnetic_order": "antiferromagnetic"}, "notes_on_the_results": {"notes": ["By Löwdin's projections, O1's p orbital along the axis of Vzz holds 1.52 electrons, and the two across it 1.68 each on average; O2's p orbital along the axis of Vzz holds 1.52 electrons, and the two across it 1.68 each on average. These counts move charge from anions to cations, so they compare only between sites with like neighbours, and to about 0.03 electron. In our tests an imbalance of under 0.2 electron followed the gradient poorly.", "Where the asymmetry is near 1, Vzz's sign and axis say little.", "The remaining notes are on the crystal's structure and ground state.", "The crystal's relaxation began in space group P2_1/c with 20 atoms in the primitive cell, and ended within 0.03 Å of the higher symmetry of space group C2/m.", "In its magnetic order, a distortion shifts atoms by up to 0.01 Å, which is averaged out in the structure that is given.", "Without a U, the gap in r²SCAN of a compound with moments on an open d shell can be several times too narrow.", "The ground state leaves out spin–orbit coupling, which is strong on Rh, and can change or remove the moments, and with them the order and any gap."]}, "run_times": {"this_property": ["r²SCAN single point with electric field gradients (40 atoms, 75 k-points, spin-polarised): 62 s on 16 vCPUs (AMD EPYC).", "r²SCAN single point (40 atoms, 75 k-points, spin-polarised): 2.1 min on 16 vCPUs (AMD EPYC).", "Together these used 50 vCPU-minutes."]}}